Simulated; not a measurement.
{"formula": "NiS2O6", "space_group": "R3", "property": "altermagnetism and spin splitting", "method": {"name": "r²SCAN+U+rVV10 (U = 2.4 eV on Ni)", "program": "dft", "known_error": "Its classing of a given order agreed with a second analysis for all 137 antiferromagnets in our tests, so it is as sure as the calculated order and structure."}, "notes": ["These values belong to the calculated collinear order, which may well not be the real one, and another order would have others.", "The remaining notes are on the crystal's structure and ground state.", "In our tests on oxides of divalent Mn or Ni, the gap in r²SCAN with a U was mostly too narrow, by up to 1.8 eV.", "r²SCAN+U+rVV10 can choose the wrong magnetic order, or give one to a crystal that really has none."], "values": {"is_altermagnet": false, "largest_spin_moment_within_a_sphere_μB": 1.75}, "structure": {"cell": {"a": 4.888, "c": 16.311}, "sites": [["Ni", "3a", 0, 0, 0], ["S", "3a", 0, 0, 0.27], ["S", "3a", 0, 0, 0.3977], ["O", "9b", 0.0621, 0.705, 0.9171], ["O", "9b", 0.0633, 0.3564, 0.0839]], "relaxed_in": "r²SCAN+U+rVV10 (U = 2.4 eV on Ni)", "starting_structure": "a calculated one from the Alexandria database"}, "ground_state": {"method": "r²SCAN+U+rVV10", "program": "dft", "energy_above_hull_meV_per_atom": 133, "magnetic_order": "antiferromagnetic"}, "notes_on_the_results": {"notes": ["In the calculated order, spins are opposed in 2/3 of the Ni–Ni pairs at 4.89 Å and in 1/3 at 6.13 Å. The real crystal's pattern can be another.", "It isn't an altermagnet, since a translation takes one spin's atoms to the other's, which makes the two spins' bands the same at every k-point. None of the orders that were searched is one."]}}